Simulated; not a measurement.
{"formula": "HgCr2Se4", "space_group": "Fd-3m", "property": "relaxed structure and ground state", "method": {"name": "rVV10", "program": "VASP 6.6.1", "in_general": "The crystal is relaxed with density functional theory in VASP, a plane-wave PAW code, using rVV10, a nonlocal van der Waals functional, with spin. DFT starts from a learned potential's guess (PET-MAD or PET-OMat) where that lies near the starting structure, and from the starting structure too where the guess goes far. A few collinear magnetic orders are tried wherever a moment survives, and the relaxation keeps the starting symmetry unless such an order lowers it. All this is at 0 K, for perfectly ordered crystals, without zero-point energy, spin–orbit coupling or a Hubbard U. VASP gives the energies, forces and stresses, and our own optimiser moves the atoms and the cell, with the stress corrected for the finite cutoff.", "caveats": ["This functional's exchange is a GGA's, which makes a magnetic insulator's gap far too narrow, or closes it. In our test rev-vdW-DF2 gave NiCl₂ 1.0 eV, where HSE06 gave 4.2.", "The ground state's runs didn't search the filling of the open d or f shell, so a state of lower energy, perhaps with a gap, may have been missed."]}, "notes": ["This functional's exchange is a GGA's, which makes a magnetic insulator's gap far too narrow, or closes it. In our test rev-vdW-DF2 gave NiCl₂ 1.0 eV, where HSE06 gave 4.2."], "values": {"volume_Å3_per_atom": 23.52, "density_g_per_cm3": 6.26, "formation_energy_eV_per_atom": -0.38, "band_gap_eV": 0.0, "magnetic_order": "ferromagnetic", "net_spin_moment_μB_per_formula_unit": 6.0, "largest_atomic_spin_moment_μB": 2.82}, "structure": {"origin_choice": 2, "cell": {"a": 10.961}, "sites": [["Hg", "8a", 0.125, 0.125, 0.125], ["Cr", "16d", 0.5, 0.5, 0.5], ["Se", "32e", 0.2662, 0.2662, 0.2662]], "relaxed_in": "rVV10", "starting_structure": "a calculated one from the Materials Project", "before_relaxation": {"space_group": "Fd-3m", "origin_choice": 2, "cell": {"a": 10.838}, "sites": [["Hg", "8a", 0.125, 0.125, 0.125], ["Cr", "16d", 0.5, 0.5, 0.5], ["Se", "32e", 0.2655, 0.2655, 0.2655]]}}, "notes_on_the_results": {"notes": ["Relaxed HgCr₂Se₄: space group Fd-3m, 14 atoms in the primitive cell, 23.52 Å³ per atom, 6.26 g/cm³", "Neighbours: Hg has 4 Se at 2.68 Å [HgSe₄ tetrahedron]. Cr has 6 Se at 2.58 Å [CrSe₆ octahedron, angles 82 to 98°]. Se has 3 Cr at 2.58 Å and 1 Hg at 2.68 Å. The shortest Cr–Cr distance is 3.88 Å.", "Formation energy: −0.380 eV per atom, from bcc Hg (space group Im-3m; rVV10 puts this form 18 meV per atom lower than α-Hg), antiferromagnetic bcc Cr (space group Im-3m) and trigonal Se (space group P3_121).", "Magnetism: ferromagnetic, with a net moment of 6.00 μB per formula unit (μ₀M = 0.424 T). The moments within atomic spheres, whose radii are about 0.4 of each atom's shortest bond and so grow with it, are Cr 2.82, Se −0.07 μB.", "This is the lowest state found from six collinear starts. On the structure relaxed from parallel spins, rougher runs with fewer k-points give the states these energies in meV per Cr, by the share of Cr–Cr pairs that are opposed: parallel, 0; 1/4 at 3.88 Å and half at 6.71 Å, +11.1; 1/3 at 3.88 Å and 2/3 at 6.71 Å, +13.5; 2/3 at 3.88 Å and 1/3 at 6.71 Å, +39. With each relaxed and with the full k-points, the best other state lies 10.6 meV per Cr higher. The gap depends on that small lead: on the k-points of the final runs in rVV10, the opposed order at +10.6 meV per Cr has a gap of about 0.4 eV, where this one has none. The list leaves out further states, from +49 up.", "Band gap (rVV10): none, as the valence and conduction bands overlap, by at least 0.06 eV. The density of states at the Fermi level, averaged over about 0.1 eV, is 0.02 per eV per atom. Its spin polarisation is 57%, in favour of the majority spin. It only just counts as a half-metal: the majority spin has a gap of 0.40 eV, with the Fermi level 0.13 eV above the gap's lower edge. But the average reaches an edge of that gap, so the polarisation isn't a half-metal's 100% in the other spin, and the crystal may only be near one."]}, "run_times": {"this_calculation": ["VASP, rVV10 single point, 6 runs (14 atoms): from 49 s (16 k-points, spin-polarised, light settings) to 5.8 min (6×6×6 k-mesh, spin-polarised) on 16 vCPUs (AMD EPYC), summing to 19 min.", "VASP, rVV10 single point, 4 runs (28 atoms, spin-polarised): from 5.4 min (32 k-points, light settings) to 16 min (108 k-points) on 32 vCPUs, summing to 35 min.", "The learned potential PET-OMat, finite-difference Hessian to precondition DFT's relaxation, 2 runs: 7 s (14 atoms) and 17 s (28 atoms) on 4 vCPUs (AMD EPYC).", "VASP, rVV10 relaxation (14 atoms, 4×4×4 k-mesh, spin-polarised, 4 steps): 6.6 min on 16 vCPUs (AMD EPYC).", "VASP, rVV10 relaxation (28 atoms, 108 k-points, spin-polarised, 3 steps): 41 min on 32 vCPUs (AMD EPYC).", "VASP, rVV10 single point with band energies (14 atoms, 6×6×6 k-mesh, bands at 123 k-points, spin-polarised): 17 min on 16 vCPUs (Intel Xeon).", "Together these used 52 vCPU-hours."]}}